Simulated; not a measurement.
{"material": "amorphous Sn₆₉Ga₃₁ oxide", "nominal_atomic_percent": {"Ga": 10.9, "O": 64.85, "Sn": 24.25}, "how_its_cells_were_made": "The learned potential PET-MAD-S 1.6 cooled 6 melts of about 99 atoms (starting temperature 3200 to 3700 K) at 71 to 82 K/ps, with its pressure corrected to DFT's, to 45% of their starting temperature, and then to 300 K in a few ps. VASP, in r²SCAN+rVV10 without spin, then relaxed each glass's atoms and volume at 0 K. Springs kept the hot anions from pairing. So fast a quench leaves more disorder than a real glass has, and the composition may really crystallise or unmix.", "cell": "Number 3 of 6. One cell's values scatter about the glass's.", "atoms_in_the_cell": {"Ga": 10, "O": 63, "Sn": 24}, "structure": {"method": "A learned potential's quench, last relaxed in r²SCAN+rVV10 by our DFT code.", "cubic_cell_side_angstrom": 10.616, "positions_angstrom": {"Ga": [[9.0, 3.18, 9.89], [0.78, 0.82, 10.39], [6.37, 1.06, 0.24], [9.27, 9.48, 3.77], [6.2, 6.38, 8.5], [3.17, 7.61, 8.67], [4.06, 9.54, 0.72], [9.03, 2.04, 1.89], [3.13, 5.7, 0.75], [0.66, 3.39, 4.3]], "O": [[4.6, 6.72, 7.6], [9.24, 7.65, 4.58], [7.13, 6.37, 1.44], [6.26, 4.25, 2.85], [4.51, 0.81, 6.5], [4.18, 5.59, 5.34], [5.42, 0.38, 3.89], [1.78, 1.06, 1.39], [2.71, 9.1, 7.36], [5.31, 0.82, 8.95], [2.6, 10.22, 4.43], [9.28, 3.05, 8.04], [0.15, 8.21, 7.04], [1.36, 3.84, 7.98], [9.69, 0.54, 2.76], [1.61, 6.55, 1.46], [4.46, 8.38, 4.33], [0.57, 9.62, 10.56], [2.46, 1.43, 9.59], [5.08, 3.23, 0.07], [10.16, 3.31, 2.75], [2.75, 9.0, 1.85], [2.37, 3.64, 5.49], [5.54, 8.74, 1.51], [9.16, 7.99, 10.42], [0.02, 10.16, 4.94], [6.38, 7.96, 9.4], [7.33, 2.23, 9.74], [8.35, 3.75, 0.97], [4.06, 3.43, 8.08], [8.03, 8.67, 2.42], [4.01, 2.83, 2.5], [4.64, 0.67, 0.93], [3.89, 6.53, 10.03], [2.0, 1.1, 6.83], [9.81, 6.27, 2.09], [7.6, 9.8, 4.67], [3.92, 5.95, 2.48], [2.13, 6.28, 7.67], [1.67, 1.89, 3.91], [1.84, 7.37, 4.78], [9.53, 5.69, 7.44], [7.05, 6.64, 6.83], [6.62, 4.93, 9.48], [4.66, 2.86, 4.83], [0.05, 0.46, 8.56], [6.56, 7.13, 4.12], [6.63, 3.83, 7.0], [8.65, 5.01, 4.78], [10.34, 4.68, 10.26], [7.32, 10.14, 10.36], [8.52, 8.81, 7.88], [2.25, 4.05, 0.67], [5.85, 9.17, 6.68], [0.29, 8.88, 2.71], [7.37, 2.13, 4.85], [3.68, 9.27, 9.57], [7.17, 1.51, 1.91], [7.47, 0.76, 7.36], [10.2, 2.78, 5.68], [9.96, 1.89, 0.22], [1.59, 4.7, 3.35], [0.85, 7.35, 9.56]], "Sn": [[5.89, 2.99, 8.61], [7.32, 8.22, 0.56], [2.92, 7.61, 3.2], [0.39, 2.15, 7.45], [8.94, 7.32, 6.49], [6.44, 0.46, 5.73], [5.39, 7.26, 5.79], [6.8, 9.79, 8.41], [8.32, 3.54, 6.09], [6.54, 4.53, 0.88], [3.59, 4.36, 3.8], [6.19, 9.08, 3.39], [8.21, 6.31, 3.33], [3.17, 1.49, 5.18], [5.96, 2.32, 3.33], [0.42, 4.71, 1.6], [3.46, 0.25, 8.2], [1.06, 0.16, 3.08], [10.29, 9.03, 8.85], [0.18, 7.89, 1.0], [1.48, 9.06, 5.76], [3.33, 2.27, 0.7], [3.17, 4.74, 6.98], [0.48, 5.56, 8.62]]}}, "density": {"method": "The volume that VASP's r²SCAN+rVV10 gave after the learned potential's quench.", "known_error": "It was 4% from the measured density (root mean square) in 45 oxide glasses and dense films.", "g_per_cm3": 6.32}, "thermal_conductivity": {"method": "Calculated by the harmonic theory of Allen and Feldman, in r²SCAN+rVV10 without spin, by our plane-wave PAW DFT code. That relaxed the cell's atoms again at its volume, to 0.003 eV/Å, and found its force constants by perturbation theory, at 500 eV and Γ. They were interpolated to 4×4×4 wavevectors, with the long-ranged forces of the Born charges. A mode's diffusivity sums its couplings to the others by the heat flux, and we gave that sum's delta function a Gaussian's standard deviation of 1.1 meV, which is four spacings of the lower half of the modes. The modes have Bose–Einstein statistics, and the structure is frozen at every temperature. Anharmonicity, the long free paths of sound waves, any electrons' heat and a film's interfaces are left out.", "known_error": "It usually reads low, and it failed its check on films. For about 55 bulk oxide glasses at room temperature, it gave a median 0.8 of the measured value, and 0.65 to 1.1 for eight in ten. About a quarter of those were measured as diffusivities, which we multiplied by our own heat capacities. For 19 oxide and nitride films the median was 0.8 too, but that range was 0.5 to 1.6, and it predicted the changes between one laboratory's films no better than assuming none. In–Zn and In–Ga–Zn oxides read 0.45 to 0.75, and no oxide of Hf or Zr could be checked. Other temperatures are nearly unchecked, and the cold values can be much lower still, as Si₃N₄'s was at 100 K.", "at_300_k_w_per_m_k": 0.863, "along_x_y_and_z_at_300_k_w_per_m_k": [0.821, 0.807, 0.961], "by_temperature_w_per_m_k": {"100 K": 0.467, "150 K": 0.623, "200 K": 0.732, "250 K": 0.808, "300 K": 0.863, "400 K": 0.93, "500 K": 0.968, "600 K": 0.99}}, "dielectric_response": {"method": "Perturbation theory in r²SCAN+rVV10 by our DFT code, on a shifted 2×2×2 mesh, with the ions' part from the harmonic modes at Γ. One soft mode can dominate that part in a cell.", "known_error": "These weren't themselves checked against measurements. In 356 oxide cells both constants were a median 2% above those of a method in VASP, whose static constant erred by about 25% against measured oxides. That one was 1.6 to 1.8 times too high for five of nine films with much La or Zr, and only 0.4 to 0.6 of the four highest measured constants, those of Nb₂O₅, SrTa₂O₆, LaLuO₃ and a bismuth borate.", "electronic_dielectric_constant": 4.2, "static_dielectric_constant": 16.4, "mean_born_charges_e": {"Ga": 3.13, "O": -2.06, "Sn": 4.11}}, "run_times": ["r²SCAN+rVV10 relaxation, perturbation theory with a field and Allen–Feldman sums in our DFT code (97 atoms): 562 s on 16 vCPUs (AMD EPYC)."]}